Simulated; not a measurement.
{"fragment": "NiCl2", "formula": "NiCl2", "covered_by": "Cl*, 6 in the cell, or 5.7 a nm²", "face": "δ-Ni₂Si(100)", "about": "Part of a network of reactions for the thermal atomic layer deposition of Ni2Si on itself. The slab was cut from the crystal at rev-vdW-DF2's lattice (a = 5.016, b = 3.715, c = 7.040 Å), and is 6.9 Å thick, with its lowest 44% of atoms held and Ni outermost. In rev-vdW-DF2 it had the lowest surface energy, by only 1 to 3%, of 57 endings of 9 low-index faces that aren't polar, each in its smallest cell, at chemical potentials midway between those of the film's equilibria with its two neighbouring solids. In rev-vdW-DF2's tests of this slab with Cl, CO and an adatom, a finer k-mesh than the energies' moved an energy of adsorption by up to 0.007 eV (0.5%), a wider cell (where the site was the same) by 0.009 eV (0.7%), and more held layers by 0.07 eV (5.0%), where the percentages are of those energies' mean size. The film is taken to be this form of the crystal, though it may grow in another, or be amorphous.", "method": "Plane-wave PAW DFT in our DFT code. rev-vdW-DF2 made the structures and vibrations, from starts that learned potentials proposed, and r²SCAN+rVV10, optB88-vdW and RPBE are single points on those structures. optB88-vdW is close kin to rev-vdW-DF2, so their agreement shows little. RPBE has no dispersion, so it binds large fragments too weakly, to the slab and to each other. A star marks what is adsorbed. Energies are electronic, with no zero-point energy unless they say so. PET-MAD ran with D3 dispersion. The slab is Ni48Si24, with its lowest 32 atoms held, in a cell of 1.05 nm² by 22.5 Å, with a dipole correction. Its k-mesh is 2×2 shifted for structures and 3×3 for energies, which are extrapolated from a Gaussian smearing of 0.2 eV. Each energy had a search for lower electronic states. rev-vdW-DF2's also tested for a magnet, and the other methods have spin only where it found one. In a bond or a structure the slab's atoms are marked (s) and the layer's (l), and z is from the slab's highest atom under the layer alone. Atoms count as bonded within 1.22 times the sum of their covalent radii plus 0.1 Å, and hollows of different stacking aren't told apart. Wavenumbers are with the slab held still, so by the reduced mass the stretch of a bond to one of its atoms is too low, by up to about half where that atom is much the lighter. The layer is held still too, so the stretch of a heavy atom's bond to one of its light atoms can be several times too low. The layer's copies are spectators, and whatever the equation names is added to them. Every structure has that same count, which stay whole on the slab but are arranged anew, and its energy is taken against the layer alone, as its own search arranged it, which needn't be the lowest way. What is added can squeeze the spectators into the rest of a small cell, which can cost more than on a wide face at this coverage. Only a metal atom that is added, bare or in a complex, may bond to spectators, and not if one of its ligands is their like. Any other bond to one counts as another species, and so as another step. Whether such a layer would form, or last at a process's temperature, isn't tested here.", "the_layer_alone_in_rev-vdW-DF2": {"copies_by_their_bonds": {"Cl to 2 Ni": 4, "Cl to 1 Ni and 1 Si": 2}}, "known_errors": ["Against 9 binding energies of H, O and small molecules on Ru, Rh and Ir, derived from measurements, the mean absolute error was 0.33 eV (29% of the mean size) in rev-vdW-DF2, 0.49 (43%) in r²SCAN+rVV10, 0.33 (29%) in optB88-vdW and 0.29 (25%) in RPBE. In rev-vdW-DF2, all of them were too strong. RPBE's error is mostly that of NH₃ and two alkanes, which it binds too weakly or not at all. In rev-vdW-DF2, 7 differences between them of over 0.2 eV (0.61 on average) were 25% off, and 100% had the right sign. So rev-vdW-DF2 missed our pass mark (0.2 eV and 25%, with differences under 50% off and 85% right in sign). Trends between faces are barely tested. No measured case had a halogen, a precursor or a large ligand, or was on Mo or a compound.", "In all 26 whole reactions that were checked against tabulated enthalpies (of metal halides, carbonyls and RuO₄), all four methods put the way from the gaseous precursor to the film too far uphill, by a mean 1.6 to 1.9 eV a molecule (47% to 57% of the mean size). Their spread doesn't show this error, and how it's shared among the steps is unknown.", "That check is of clean faces. Among spectators only two values were checked, water's binding among O on Ru and CO's barrier to burning among O on Rh (with 0.44 of a layer, against the measured 0.5), and the mean absolute error was 0.18 eV (20% of the mean size) in rev-vdW-DF2, 0.33 (37%) in r²SCAN+rVV10, 0.18 (21%) in optB88-vdW and 0.27 (30%) in RPBE. These are too few for a pass.", "A lower arrangement may exist. A fragment that is no step's reactant has seldom had such a start.", "Of 161 random states and tops on covered faces, a search twice as long from another seed found one lower by over 0.1 eV for 29 (18%), by 1.12 eV at most, and only a higher one for 25. It found one for 1 of the 2 that had none.", "In 14 random cases with no spin in the narrower cells, VASP's r²SCAN+rVV10 gave the saddles' heights over their two ends within 0.008 eV of this program's on average (1.0% of their mean size), and 0.04 eV at worst."], "search": "The learned potential PET-MAD relaxed 56 starts, and then 32 changes to the lowest. The starts brought the free molecule down onto the layer or into a hole in it, or took its poses from the clean face, so a lower form may lie behind a barrier. Some were set aside, as it bonded to a spectator (24 starts). Another learned potential relaxed the lowest again. DFT relaxed 5 of the proposed structures.", "reaction": "NiCl2(g) → NiCl2*", "its_energy_eV": {"covered": {"rev-vdW-DF2": -3.3, "r²SCAN+rVV10": -3.19, "optB88-vdW": -3.18, "RPBE": -1.76, "range": "1.54 eV, 54% of their mean size (0.12 eV without RPBE)", "signs": "agree"}, "clean": {"rev-vdW-DF2": -3.88, "r²SCAN+rVV10": -3.69, "optB88-vdW": -3.79, "RPBE": -2.74}}, "rise_from_the_clean_face_eV": {"rev-vdW-DF2": 0.59, "r²SCAN+rVV10": 0.5, "optB88-vdW": 0.6, "RPBE": 0.98, "range": "0.48 eV, 72% of their mean size (0.10 eV without RPBE)", "signs": "agree"}, "entrance": "PET-MAD pressed the molecule through the layer onto the slab and lifted it off in several ways, and DFT relaxed only the highest point of the lowest one or two, with the height of its centre held and springs that keep its bonds from stretching far, which can raise it. A point whose layer then moved by over 0.8 Å is passed over, so the easiest way in may be lower. It lay 2.2 Å from the slab, and at -1.08 eV against the free molecule in rev-vdW-DF2. So no clear barrier over the gas was seen, but the potential may hide one further in. The layer moved by up to 0.3 Å in that relaxation, so a point further in may lie higher.", "in_rev-vdW-DF2": {"bonded": "Ni to 2 Ni and 2 Si; Cl to 1 Ni and 1 Si (×2)", "bonded_on_the_clean_face": "Ni to 2 Ni and 2 Si; Cl to 1 Ni; Cl to 2 Ni", "bonds_to_the_slab_Å": {"Ni1–Si(s)": [2.3, 2.3], "Ni1–Ni(s)": [2.51, 2.55], "Cl2–Ni(s)": [2.3], "Cl2–Si(s)": [2.54], "Cl3–Ni(s)": [2.3], "Cl3–Si(s)": [2.53]}, "own_bonds_Å": {"Ni1–Cl2": 2.34, "Ni1–Cl3": 2.34}, "bader_charge_e": -0.74, "bader_charges_e": {"Ni1": 0.18, "Cl2": -0.46, "Cl3": -0.46}, "work_function_eV": {"the_layer_alone": 5.86, "with_it": 5.9}, "wavenumbers_cm-1": "70 94 119 123 179 186 200 241 256", "to_the_nearest_spectators_Å": ["Cl3–Cl(l) 3.43", "Cl2–Cl(l) 3.43", "Ni1–Cl(l) 3.48"], "structure_Å": "Ni1 0.00 0.00 0.38; Cl2 1.93 -0.49 1.61; Cl3 -0.60 1.90 1.61; Ni(s) -0.63 -0.66 -2.00; Ni(s) 1.12 1.18 -1.53; Si(s) 1.65 -1.03 -0.85; Si(s) -1.12 1.59 -0.85; Ni(s) 3.15 0.61 0.01; Ni(s) 0.44 3.19 0.01; Cl(l) 1.69 4.45 1.47; Cl(l) 4.34 1.94 1.47; Cl(l) -0.45 -3.25 1.54"}, "doubts": ["Some of these results are doubtful; see the notes after them."], "notes_on_the_results": {"doubts": ["In rev-vdW-DF2 3 of 5 starts of NiCl2* didn't stay as they were. The lowest of those became NiCl* + Cl*, 0.00 eV below the given state, which may be short-lived.", "On PET-MAD 8 of 56 starts of NiCl2* broke up, so it may split where it reaches the slab, as most of those starts put it in a ready hole in the layer. Its state is only the lowest that stayed whole."]}, "run_times": ["a search for a fragment's layers with the learned potential PET-MAD (86 atoms): 2,637 s on 16 vCPUs (AMD EPYC).", "anneals by molecular dynamics, and relaxations with a learned potential, and not DFT (78 atoms): 63 s on one shared H100.", "relaxations with a learned potential, and not DFT, 2 runs (78 to 81 atoms): 1 s each on one shared H100.", "rev-vdW-DF2 relaxation of a slab in our DFT code, 9 runs (78 to 81 atoms): 54 to 141 s each on 16 vCPUs (AMD EPYC, Intel Xeon).", "rev-vdW-DF2 single point on a slab in our DFT code, with a search for lower electronic states, 7 runs (78 to 81 atoms): 24 to 1,388 s each on 16 vCPUs (AMD EPYC, Intel Xeon).", "a search for a fragment's poses with the learned potential PET-MAD (75 atoms): 474 s on 16 vCPUs (AMD EPYC).", "a search for a fragment's poses among spectators with the learned potential PET-MAD (81 atoms): 489 s on 16 vCPUs (Intel Xeon).", "r²SCAN+rVV10 single point on a slab in our DFT code, with a search for lower electronic states, 4 runs (78 to 81 atoms): 133 to 3,123 s each on 16 vCPUs (AMD EPYC, Intel Xeon).", "optB88-vdW single point on a slab in our DFT code, with a search for lower electronic states, 4 runs (78 to 81 atoms): 41 to 604 s each on 16 vCPUs (AMD EPYC, Intel Xeon).", "RPBE single point on a slab in our DFT code, with a search for lower electronic states, 4 runs (78 to 81 atoms): 35 to 389 s each on 16 vCPUs (AMD EPYC, Intel Xeon).", "rev-vdW-DF2 force constants of an adsorbate by finite differences in our DFT code (81 atoms): 310 s on 16 vCPUs (Intel Xeon).", "rev-vdW-DF2 relaxation with a molecule's height held in our DFT code, with the learned potential PET-MAD choosing the steps (81 atoms): 460 s on 16 vCPUs (Intel Xeon)."]}